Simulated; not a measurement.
{"material": "A free film of polar orthorhombic (Pca2₁) ZrO2 with (011) faces, 8 layers of cations thick, at its crystal's own lattice, with 1 × (OH⁻ added on the polarisation's positive face and H⁺ added on its negative one) in the cell", "series": ["A free film of a compound in the phase polar orthorhombic (Pca2₁) with (011) faces, 8 layers of cations thick, at its crystal's own lattice, with 1 × (OH⁻ added on the polarisation's positive face and H⁺ added on its negative one) in the cell. What changes is the compound.", "A free film of polar orthorhombic (Pca2₁) ZrO2 with (011) faces, 8 layers of cations thick, at its crystal's own lattice. What changes is what cancels the polarisation's bound charge.", "A free film of polar orthorhombic (Pca2₁) ZrO2 with (011) faces, at its crystal's own lattice, with 1 × (OH⁻ added on the polarisation's positive face and H⁺ added on its negative one) in the cell. What changes is the thickness.", "A free film of polar orthorhombic (Pca2₁) ZrO2 with (011) faces, 8 layers of cations thick, with 1 × (OH⁻ added on the polarisation's positive face and H⁺ added on its negative one) in the cell. What changes is the strain.", "A free film of polar orthorhombic (Pca2₁) ZrO2 with (011) faces, 8 layers of cations thick, at its crystal's own lattice, with n × (OH⁻ added on the polarisation's positive face and H⁺ added on its negative one) in the cell. What changes is the number n."], "method": "Plane-wave PAW DFT in VASP 6.6.1, with static nuclei and a 600 eV cutoff, on a neutral periodic film of Zr16O33H2 with 14 Å of vacuum and a dipole correction. It was cut from the crystal's r²SCAN+rVV10 structure (indexed on a cell of 5.273, 5.062 and 5.085 Å at 90.0°, 90.0° and 90.0°), with a face of 5.273 × 7.175 Å at 90.0°. Energies are on a 2×1 k-mesh that is shifted off Γ. Levels are on a 2×2 one with Γ, which can miss a band's edge, and so are HSE06's energies, as differences from r²SCAN+rVV10's. One-shot HSE06 is HSE06's energy and levels on r²SCAN+rVV10's orbitals, without self-consistency. There is no vibrational energy, substrate or electrode. The learned potential PET-MAD, with an electrostatic term of ours, relaxed 792 arrangements of a face on 1 cut of the crystal, with the inside held, and then 44 whole films. It also relaxed 5 starts made from the forms that like films take at another thickness or strain, in a smaller cell or in a like compound. With steps from PET-MAD, r²SCAN+rVV10 relaxed 3 structures, and this is the lowest that keeps the phase. The others ended +0.02 and +0.19 eV from it. No larger cell was searched, and no other phase unless this film or a like one fell into it. Every atom was free, with no symmetry. The other functionals' values are single points on that structure and on its crystal's. By our own marks, a film keeps its phase if at most a twentieth of its middle layers' bonds break, as few are new, and as vectors they lie within 0.35 Å of the crystal's on average. A bond that moves by over 1.2 Å counts as broken.", "known_errors": ["We have no measured energy for this sort of ending.", "The crystals' ionisation energies in HSE06, one-shot or self-consistent, against 9 from photoemission on oxides and GaN: 7% off on average (our mark is 10%), and 3 are too large in size; the changes between them are 71% off (mark 50%), and 24 of 27 go the right way. This missed our marks.", "A search with twice the effort, from another seed, found a lower form, by over 0.02 J/m², in 3 of 34 films with an ending or moved ions that keep their phase. The largest gain was 0.09 J/m², or 8% of their mean surface energy.", "The records give the forms so found, but a film with no such start may have missed as much.", "With hydrogen on the faces, the levels depend on which of several nearly tied arrangements is lowest. In 33 of our first 94 watered films with several forms, those within 0.1 eV of each other differed by over 0.5 eV in the vacuum's step, and by up to 1.9 eV, or 30% of an ionisation energy.", "In PBEsol, Quantum ESPRESSO's energies for each area differ from VASP's by 1.1% on average, in 82 of our bare films.", "On average over the 319 of our bare ZrO2 films that had both, one-shot HSE06 differs from self-consistent HSE06 by 0.2% in the energy for each area, +0.05 eV (+0.6%) in the ionisation energy and +0.12 eV (+2.4%) in the gap."], "doubts": ["Some of these results are doubtful; see the notes after them."], "thickness_at_the_crystal's_density_nm": 1.43, "r²SCAN+rVV10_phase": "Of the 81 bonds that its middle has as cut, it has broken 0, and it has made 1 new. As vectors they lie 0.11 Å from the crystal's. The coordination there is 6.7. So it keeps its phase.", "energies": {"about": "The film's energy over that of its crystal and the gases, for the area of its two faces, so it's their mean. The cell takes up 1 H2O, as free molecules at 0 K.", "surface_energy_J_per_m2": {"r²SCAN+rVV10": 1.339, "r²SCAN": 1.127, "PBEsol": 1.049, "LDA": 1.21, "one-shot HSE06": 1.049, "HSE06": 1.046, "spread_as_percent_of_the_main_value": 22}, "the_compound's_usual_phase": "monoclinic (P2₁/c)", "the_film's_energy_over_that_phase's_crystal_and_the_gases_meV_per_cation": {"r²SCAN+rVV10": 430.0, "r²SCAN": 382.6, "PBEsol": 361.9, "LDA": 397.3, "one-shot HSE06": 371.9, "HSE06": 371.5}, "its_own_crystal's_part_of_that_meV_per_cation": {"r²SCAN+rVV10": 34.8, "r²SCAN": 50.0, "PBEsol": 52.3, "LDA": 40.1, "one-shot HSE06": 62.4, "HSE06": 62.7}, "energy_of_the_change_from_the_bare_film_eV": {"for": "each pair of charges", "r²SCAN+rVV10": -2.824, "r²SCAN": -2.661, "PBEsol": -2.476, "LDA": -2.794, "one-shot HSE06": -2.449, "HSE06": -2.451, "methods_agree_on_the_sign": "yes"}}, "r²SCAN+rVV10_stress": {"about": "The film's stress beyond its crystal's, as the mean of its two faces. It's positive where a face would shrink, and x is along the cell's first axis.", "surface_stress_N_per_m": {"xx": -0.13, "yy": 3.7, "xy": 0.07}}, "r²SCAN+rVV10_polarisation": {"the_crystal's_bound_charge_by_formal_charges": "0.91 e on each face of the cell (39 μC/cm²), positive on the bottom", "opposite_charge_of_the_moved_ions_e": 1, "cations'_mean_shift_against_the_anions_along_x_y_and_the_normal_A": {"in_the_crystal": [0.0, 0.205, -0.204], "in_the_film's_middle": [0.005, 0.219, -0.214]}, "about_that_shift": "The film's is the crystal's, plus the mean change in each middle cation's offset from the centre of the 8 anions that are its nearest in the unstrained crystal.", "that_shift_in_the_middle_along_the_crystal's_as_percent_of_it": 106}, "levels_eV": {"the_top's_vacuum_over_the_bottom's": {"r²SCAN+rVV10": -1.14, "r²SCAN": -1.15, "PBEsol": -0.99, "LDA": -0.96, "HSE06": -1.32}, "about_the_edges": "Against the vacuum beside each face. The film's own edges are its last filled and first empty levels, wherever in the film they lie. The crystal's edges are those of the bulk, placed by the mean potential at the middle layers' cations, so they leave out surface states and confinement.", "the_film's_own_edges": {"r²SCAN+rVV10": {"top": {"ionisation_energy": 5.78, "electron_affinity": 1.96}, "bottom": {"ionisation_energy": 6.92, "electron_affinity": 3.1}, "gap": 3.82}, "one-shot HSE06": {"top": {"ionisation_energy": 6.53, "electron_affinity": 1.52}, "bottom": {"ionisation_energy": 7.67, "electron_affinity": 2.66}, "gap": 5.01}, "HSE06": {"top": {"ionisation_energy": 6.36, "electron_affinity": 1.57}, "bottom": {"ionisation_energy": 7.68, "electron_affinity": 2.89}, "gap": 4.79}}, "the_crystal's_edges": {"r²SCAN+rVV10": {"top": {"ionisation_energy": 6.12, "electron_affinity": 1.73}, "bottom": {"ionisation_energy": 7.26, "electron_affinity": 2.88}, "gap": 4.38}, "one-shot HSE06": {"top": {"ionisation_energy": 6.87, "electron_affinity": 1.26}, "bottom": {"ionisation_energy": 8.01, "electron_affinity": 2.4}, "gap": 5.61}, "HSE06": {"top": {"ionisation_energy": 6.77, "electron_affinity": 1.26}, "bottom": {"ionisation_energy": 8.09, "electron_affinity": 2.59}, "gap": 5.5}}, "change_in_the_crystal's_ionisation_energy_from_the_bare_film_as_the_faces'_mean": {"r²SCAN+rVV10": 0.5, "one-shot HSE06": 0.5, "HSE06": 0.54, "methods_agree_on_the_sign": "yes"}}, "r²SCAN+rVV10_structure": {"about": "Coordinations are Hoppe's effective ones, with their weighted bond lengths. An anion's charge is Bader's, with its hydrogens'. A face's anions are those down to 1.2 Å under its outer layer of cations.", "space_group_within_0.05_A": "P1", "its_cut_leaves_two_like_faces": false, "the_crystal": {"coordination": 6.8, "bond_A": 2.148, "bader_charge_e": 2.68, "anions": ["4 O on 3 cations at 2.12 Å, -1.33 e", "4 O on 4 cations at 2.19 Å, -1.35 e"]}, "layers_of_cations_from_the_top": {"coordination": [5.3, 6.8, 6.7, 6.7, 6.7, 6.8, 6.5, 5.6], "bond_A": [2.095, 2.154, 2.146, 2.147, 2.149, 2.152, 2.143, 2.092], "bader_charge_e": [2.62, 2.69, 2.68, 2.68, 2.67, 2.68, 2.66, 2.63]}, "spacings_between_them_A": [1.619, 1.883, 1.749, 1.845, 1.733, 1.993, 1.39], "their_changes_from_the_crystal's_percent": [-9.7, 5.0, -2.5, 2.9, -3.4, 11.1, -22.5], "each_face's_anions_and_any_foreign_ones_inside": {"top": ["1 O on 2 cations at 2.07 Å, -1.31 e", "3 O on 3 cations at 2.13 Å, -1.32 e", "1 OH on 2 cations at 2.22 Å, -0.72 e"], "bottom": ["1 O on 2 cations at 1.99 Å, -1.26 e", "3 O on 3 cations at 2.11 Å, -1.30 e", "1 OH on 1 cation at 1.94 Å, -0.64 e"]}, "cell_A": [[5.273, 0.0, 0.0], [0.0, 7.175, 0.0], [0.0, 0.0, 29.8]], "fractional_positions": {"H": "0.0150 0.9070 0.7654; 0.0623 0.8642 0.2346", "O": "0.3972 0.9729 0.7633; 0.2738 0.4988 0.7474; 0.8765 0.8838 0.7447; 0.7399 0.4568 0.7383; 0.1323 0.2118 0.7016; 0.2296 0.7514 0.6862; 0.6358 0.1436 0.6843; 0.7264 0.7191 0.6767; 0.3619 0.4648 0.6432; 0.8636 0.3995 0.6274; 0.2665 0.0039 0.6258; 0.7657 0.9646 0.6153; 0.1289 0.7169 0.5826; 0.2314 0.2562 0.5652; 0.6306 0.6455 0.5652; 0.7332 0.2191 0.5563; 0.3736 0.9649 0.5242; 0.2716 0.5103 0.5049; 0.8738 0.8955 0.5043; 0.7649 0.4701 0.4965; 0.1301 0.2177 0.4643; 0.6201 0.1335 0.4453; 0.2416 0.7639 0.4433; 0.7402 0.7192 0.4339; 0.8518 0.3779 0.3945; 0.3141 0.4739 0.3918; 0.2541 0.0210 0.3818; 0.7556 0.9739 0.3712; 0.6810 0.6203 0.3332; 0.1730 0.7383 0.3315; 0.2586 0.2578 0.3183; 0.7725 0.2451 0.3161; 0.9996 0.9522 0.2560", "Zr": "0.4571 0.2342 0.7381; 0.5154 0.7198 0.7360; 0.0148 0.4922 0.6891; 0.9684 0.9729 0.6763; 0.4646 0.7393 0.6213; 0.5279 0.2321 0.6177; 0.0302 0.9959 0.5616; 0.9672 0.4782 0.5601; 0.4708 0.2416 0.5015; 0.5351 0.7350 0.4963; 0.0344 0.5067 0.4464; 0.9648 0.9894 0.4352; 0.4718 0.7522 0.3775; 0.5297 0.2345 0.3703; 0.0083 0.4761 0.3358; 0.0278 0.0232 0.3187"}}, "notes_on_the_results": {"doubts": ["The bare film that its change counts from is only metastable, 0.37 J/m² over one that has left the phase, in r²SCAN+rVV10."]}, "run_times": ["a crystal's r²SCAN+rVV10 relaxation in VASP, with steps from PET-MAD, 2 runs (12 atoms): 274 to 1,361 s each on 16 vCPUs (AMD EPYC).", "a search of the faces with the learned potential PET-MAD, 5 runs (48 to 51 atoms): 328 to 657 s each on 16 vCPUs (AMD EPYC).", "a film's r²SCAN+rVV10 relaxation in VASP, with steps from PET-MAD, 9 runs (48 to 51 atoms): 364 to 2,291 s each on 16 vCPUs (AMD EPYC, Intel Xeon).", "relaxations with the learned potential PET-MAD, 4 runs (48 to 51 atoms): 33 to 138 s each on 8 vCPUs (AMD EPYC, Intel Xeon).", "a film's single points in VASP, in r²SCAN+rVV10, r²SCAN, PBEsol and the LDA, with Bader's charges by critic2, 2 runs (48 to 51 atoms): 622 to 706 s each on 16 vCPUs (Intel Xeon).", "a film's one-shot HSE06 single point in VASP, after one in r²SCAN+rVV10, 2 runs (48 to 51 atoms): 748 to 1,081 s each on 16 vCPUs (AMD EPYC).", "a film's HSE06 single point in VASP, after one in r²SCAN+rVV10, 2 runs (48 to 51 atoms): 3,791 to 6,086 s each on 32 vCPUs (AMD EPYC, Intel Xeon).", "a crystal's single points in VASP, in r²SCAN+rVV10, r²SCAN, PBEsol and the LDA, with Bader's charges by critic2 (12 atoms): 174 s on 8 vCPUs (AMD EPYC).", "a crystal's one-shot HSE06 single point in VASP, after one in r²SCAN+rVV10, 3 runs (12 atoms): 171 to 197 s each on 8 vCPUs (AMD EPYC).", "a crystal's HSE06 single point in VASP, after one in r²SCAN+rVV10, 3 runs (12 atoms): 850 to 1,197 s each on 32 vCPUs (AMD EPYC).", "a crystal's single points in VASP, in r²SCAN+rVV10, r²SCAN, PBEsol and the LDA, with Bader's charges by critic2, 2 runs (12 atoms): 179 to 240 s each on 16 vCPUs (AMD EPYC).", "a molecule's r²SCAN+rVV10 relaxation in VASP, and its single points in the other functionals (3 atoms): 457 s on 16 vCPUs (AMD EPYC)."]}